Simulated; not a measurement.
{"formula": "LaYNBr3", "space_group": "C2/m", "property": "band gap", "method": {"name": "HSE06, without phonons or spin–orbit coupling, but for the values that name the coupling", "program": "dft", "known_error": "In our tests on 150 semiconductors to which it gave 1 to 4 eV, HSE06 missed the measured gap by 0.3 eV on average, and was up to about 1 eV too narrow in ionic ones."}, "notes": ["Coordinates of k are in the reciprocal axes of the conventional cell."], "structure": {"cell": {"a": 16.925, "b": 3.999, "c": 11.217, "beta": 119.67}, "sites": [["La", "4i", 0.1331, 0, 0.2874], ["Y", "4i", 0.4181, 0, 0.0424], ["N", "4i", 0.4303, 0, 0.8517], ["Br", "4i", 0.0585, 0, 0.7534], ["Br", "4i", 0.2222, 0, 0.1101], ["Br", "4i", 0.3429, 0, 0.4828]], "relaxed_in": "r²SCAN+rVV10", "starting_structure": "a calculated one from the Open Quantum Materials Database"}, "values": {"band_gap_eV": 2.83, "gap_type": "indirect", "valence_top_at": "zone-boundary point k = (0.5, 0.5, 0)", "conduction_bottom_at": "zone-boundary point k = (1, 0, 0)", "least_direct_gap_eV": 3.45, "least_direct_gap_at": "zone-boundary point k = (1, 0, −0.5)", "band_gap_with_spin_orbit_eV": 2.83}, "ground_state": {"method": "r²SCAN+rVV10", "program": "dft", "energy_above_hull_meV_per_atom": 42, "band_gap_eV": 2.14, "magnetic_order": "none"}, "notes_on_the_results": {"notes": ["Spin–orbit coupling doesn't change the gap in r²SCAN on this structure, and so is taken not to change HSE06's."]}, "run_times": {"this_property": ["HSE06 single point with band energies (12 atoms, 36 k-points, bands at 3 k-points): 12 s on 16 vCPUs (AMD EPYC).", "r²SCAN single point, 2 runs (12 atoms): 10 s (36 k-points) and 26 s (120 k-points) on 4 vCPUs (Intel Xeon).", "r²SCAN single point with band energies (12 atoms, 36 k-points, bands at 61 k-points): 8 s on 16 vCPUs (Intel Xeon).", "r²SCAN single point with band energies (12 atoms, 36 k-points, bands at 18 k-points): 29 s on 4 vCPUs (Intel Xeon).", "r²SCAN+SOC single point with band energies (12 atoms, 36 k-points, with a search for the band edges over many further k-points): 7 s on 16 vCPUs (AMD EPYC).", "Together these used 12 vCPU-minutes.", "Of these, the runs added for a study of the band edges with spin–orbit coupling (methods run: r²SCAN, r²SCAN+SOC) used 8.3 vCPU-minutes.", "A calculation may also rest on runs that weren't added for it."]}}